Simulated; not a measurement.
{"formula": "BiNbO4", "space_group": "Cmc2_1", "property": "thermal expansion", "method": {"name": "harmonic phonons by finite displacements in r²SCAN", "program": "Our DFT code for the forces and phonopy 4.13 for the interpolation, with our own scripts for the force constants and sums", "known_error": "In our tests of r²SCAN, 11 of 136 crystals with a measured structure had an imaginary mode, and in 7 crystals whose lowest mode was at 20i to 73i cm⁻¹, VASP's lay within 9 cm⁻¹ of it."}, "notes": ["The vibrations are calculated without spin–orbit coupling, which can shift them with such heavy atoms.", "The remaining notes are on the crystal's structure and ground state.", "With spin–orbit coupling a gap in r²SCAN is usually too narrow, so it needn't be nearer the real one than the gap without."], "caution": "Some of these results are doubtful; see the notes after them.", "structure": {"cell": {"a": 3.915, "b": 15.102, "c": 5.645}, "sites": [["Bi", "4a", 0, 0.1923, 0], ["Nb", "4a", 0, 0.4178, 0.0448], ["O", "4a", 0, 0.0933, 0.5827], ["O", "4a", 0, 0.3008, 0.2763], ["O", "4a", 0, 0.3242, 0.8064], ["O", "4a", 0, 0.4804, 0.3631]], "relaxed_in": "r²SCAN", "starting_structure": "a calculated one from the Open Quantum Materials Database"}, "values": {"mean_linear_expansion_at_300_K_1e-6_per_K": null}, "ground_state": {"method": "r²SCAN", "program": "our DFT code", "energy_above_hull_meV_per_atom": 25, "magnetic_order": "none"}, "notes_on_the_results": {"notes": ["No expansion was calculated, since the quasi-harmonic approximation needs every phonon to be real.", "There are imaginary modes at 4 of the 12 wavevectors that were calculated. The lowest calculated mode is 117i cm⁻¹ at Γ. It has 50% of its kinetic energy on O and 49% on Nb, and moves the atoms mostly along a. O moves furthest. So the crystal would distort at 0 K, unless zero-point motion prevents it. Heat can make such a structure stable, which harmonic phonons can't show.", "The remaining notes are on the crystal's structure and ground state.", "The crystal lies 25 meV per atom above another structure of this formula, a measured one (COD 1532718) in space group Pnna.", "Without spin–orbit coupling, a wide gap in r²SCAN of an oxide of Bi is typically within about 10% of the measured edge of absorption."]}, "run_times": {"this_property": ["Our DFT code, r²SCAN single point (12 atoms, 192 k-points): 20 s on 4 vCPUs (AMD EPYC).", "Our DFT code, r²SCAN single point, 177 runs: from 9 s (12 atoms, 192 k-points) to 2.5 min (72 atoms, 32 k-points) on 16 vCPUs (AMD EPYC), summing to 2.6 h.", "Our DFT code, r²SCAN DFPT permittivity and Born charges with their ground state (12 atoms, 48 k-points, further k-points of its own for the field's response): 14 s on 16 vCPUs (AMD EPYC).", "phonopy, phonon spectrum and thermal properties from given force constants (12 atoms): 3 s on 4 vCPUs (AMD EPYC).", "phonopy, phonon density of states from given force constants (12 atoms): 2 s on 4 vCPUs (AMD EPYC).", "Together these used 41 vCPU-hours."]}}